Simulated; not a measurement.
{"formula": "NO3Br", "space_group": "P2_12_12_1", "property": "Pockels effect", "method": {"name": "r²SCAN perturbation theory for χ⁽²⁾, the Raman tensors and the Born charges, and r²SCAN+rVV10 finite displacements for the vibrations at Γ, in a clamped cell at 0 K and at low optical frequency", "program": "The DFT code, with our own scripts for combining those by Veithen, Gonze and Ghosez's formula", "known_error": "In our tests on ten bulk crystals with gaps over 1.5 eV in r²SCAN, a main entry was typically 16% from the measured one and 0.6 to 1.3 times it, but three or four times off against films of AlN and GaN, and other entries were rougher."}, "notes": ["r is in Voigt's notation, with x, y and z along a, b and c. Symmetry gives the entries that aren't listed, and all change sign in the inverted crystal.", "Each largest value is over all polarisations of the light and directions of the field. The field's sense, which isn't given, is the one that makes r positive, and its parts' signs follow that.", "A field E changes the refractive index n by −n³rE/2.", "The remaining notes are on the crystal's structure and ground state.", "The gap in r²SCAN+rVV10 is typically 20 to 30% too narrow, by our tests."], "values": {"largest_r_pm_per_V": 0.3, "largest_n3r_pm_per_V": 2.24, "largest_n3r_over_the_permittivity_along_the_field_pm_per_V": 0.86, "of_the_largest_r": {"light_polarised": "at θ = 47° from z and φ = 63° from x", "field": "at θ = 73° from z and φ = −157° from x", "electrons_part_pm_per_V": 0.19, "ions_part_pm_per_V": 0.11, "clamped_permittivity_along_the_field": 5.44, "vibrations_that_give_most": [{"frequency_cm-1": 208, "part_pm_per_V": -0.27, "kinetic_energy": "57% on O, 33% on Br and 11% on N"}, {"frequency_cm-1": 120, "part_pm_per_V": 0.25, "kinetic_energy": "73% on O, 16% on N and 11% on Br"}, {"frequency_cm-1": 53, "part_pm_per_V": 0.13, "kinetic_energy": "67% on Br and 28% on O"}]}, "of_the_largest_n3r": {"light_polarised": "at θ = 28° from z and φ = 90° from x", "field": "along a", "refractive_index": 2.094, "r_pm_per_V": 0.24, "electrons_part_pm_per_V": 0.24, "ions_part_pm_per_V": 0.0, "vibrations_that_give_most": [{"frequency_cm-1": 205, "part_pm_per_V": 0.03, "kinetic_energy": "51% on O, 35% on Br and 14% on N"}, {"frequency_cm-1": 199, "part_pm_per_V": -0.02, "kinetic_energy": "55% on O, 35% on Br and 10% on N"}]}, "r_pm_per_V": {"r41": -0.3, "r52": -0.25, "r63": 0.2}, "electrons_parts_pm_per_V": {"r41": -0.29, "r52": -0.28, "r63": -0.69}, "ions_parts_pm_per_V": {"r41": 0.0, "r52": 0.04, "r63": 0.89}, "refractive_indices_for_light_polarised": {"along a": 1.564, "along b": 1.533, "along c": 2.403}}, "structure": {"cell": {"a": 4.078, "b": 6.507, "c": 11.492}, "sites": [["N", "4a", 0.1722, 0.0131, 0.4719], ["Br", "4a", 0.2394, 0.0202, 0.2308], ["O", "4a", 0.0287, 0.0745, 0.5618], ["O", "4a", 0.0319, 0.0945, 0.3768], ["O", "4a", 0.0988, 0.1008, 0.9669]], "relaxed_in": "r²SCAN+rVV10", "starting_structure": "a calculated one from the Materials Project"}, "ground_state": {"method": "r²SCAN+rVV10", "program": "dft", "energy_above_hull_meV_per_atom": 39, "magnetic_order": "none"}, "notes_on_the_results": {"notes": ["The electrons' response keeps r²SCAN's own gap, which is about 2.5 eV on its k-mesh, though a mesh can miss the band edges. The cell is clamped, as above its acoustic resonances, so the part that a piezoelectric strain adds is left out.", "An assumed error of 0.06 eV/Å² in the force constants could change the largest r by about 0.06 pm/V.", "The ratio of n³r to the clamped permittivity along the field is largest for about the same light and field as n³r. That permittivity is 2.60."]}, "run_times": {"this_property": ["r²SCAN DFPT Raman tensors and χ⁽²⁾ with their ground state (20 atoms, 48 k-points, 120-point k-mesh for the density and further k-points of its own for the field's response): 2.8 min on 16 vCPUs (Intel Xeon).", "r²SCAN+rVV10 finite-difference Γ-point phonons with their ground state (20 atoms, 60 k-points): 2.6 min on 16 vCPUs (Intel Xeon).", "r²SCAN DFPT permittivity and Born charges with their ground state (20 atoms, 60 k-points, further k-points of its own for the field's response): 63 s on 16 vCPUs (AMD EPYC).", "Together these used 1.7 vCPU-hours."]}}